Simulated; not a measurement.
{"formula": "CaRh4Sn6", "space_group": "I-42m", "property": "electric field gradients and quadrupole couplings", "method": {"name": "r²SCAN", "program": "dft", "known_error": "In our tests on 74 crystals, 83 quadrupole couplings of various elements lay typically 10% from the measured ones, and within 25% four times in five, though small ones can be far off."}, "notes": ["The gradients are for atoms at rest. Vzz is the tensor's principal value of largest size. A coupling is the size of eQVzz/h, for the isotope's tabulated quadrupole moment Q (Stone, IAEA, INDC(NDS)-0833, 2021). A site's number counts its element's sites in the structure's order.", "Spin–orbit coupling is left out, which can move the gradients at and beside Sn. In our tests it moved some heavy elements' by next to nothing, and Bi's in Bi₂Se₃ by over half."], "caution": "Some of these results are doubtful; see the notes after them.", "structure": {"cell": {"a": 6.945, "c": 9.674}, "sites": [["Ca", "2a", 0, 0, 0], ["Rh", "8i", 0.1801, 0.1801, 0.4206], ["Sn", "4c", 0, 0.5, 0], ["Sn", "8i", 0.1687, 0.1687, 0.7023]], "relaxed_in": "r²SCAN", "starting_structure": "a calculated one, made by putting other elements into a structure from the Materials Project or the Crystallography Open Database and relaxing it with the learned potential PET-OMat"}, "values": {"sites": {"Ca": {"Vzz_1e21_V_per_m2": 3.48, "asymmetry": 0.0, "Vzz_axis": "along c", "isotope": "43Ca", "quadrupole_coupling_size_MHz": 3.44, "highest_NQR_line_MHz": 0.737}, "Rh": {"Vzz_1e21_V_per_m2": -4.8, "asymmetry": 0.46}, "Sn1": {"Vzz_1e21_V_per_m2": 28.8, "asymmetry": 0.32}, "Sn2": {"Vzz_1e21_V_per_m2": -25.3, "asymmetry": 0.02}}}, "ground_state": {"method": "r²SCAN", "program": "dft", "energy_above_hull_meV_per_atom": 0, "magnetic_order": "none"}, "notes_on_the_results": {"notes": ["At Rh, Sn1 and Sn2, a coarser mesh of k-points may change the gradient by up to a quarter, or by 0.04 × 10²¹ V/m² where it is small."]}, "run_times": {"this_property": ["r²SCAN single point with electric field gradients (11 atoms, 9×9×9 k-mesh): 13 s on 16 vCPUs (AMD EPYC).", "r²SCAN single point with electric field gradients (11 atoms, 7×7×7 k-mesh): 23 s on 4 vCPUs (AMD EPYC).", "Together these used 5.0 vCPU-minutes."]}}